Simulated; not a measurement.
{"formula": "CaCeReH6", "space_group": "F-43m", "property": "Bader charges", "method": {"name": "r²SCAN, with Bader's analysis of the density", "program": "our DFT code", "known_error": "In our tests on over 100 crystals, our DFT code's and VASP's mean charges of an element differed by 0.01 e in the median, and by about 0.3 e at most, in perchlorates, where our DFT code's match a calculation with all the electrons."}, "notes": ["A Bader charge is not an oxidation state: in a salt it's usually smaller, and in an alloy it also counts how the atoms share the space.", "Our own script averages the atoms' charges, and gives any maximum of the density on a bond between two like atoms of a non-metal or metalloid to those atoms.", "The values leave out spin–orbit coupling.", "The remaining notes are on the crystal's structure and ground state.", "r²SCAN leaves the 4f electron of trivalent Ce at the Fermi level, which can make an insulator a metal. A partly filled 4f shell has several states in r²SCAN, and a calculation can end in one that is up to 0.1 eV per atom above the lowest.", "r²SCAN can choose the wrong magnetic order, or give one to a crystal that really has none."], "caution": "The crystal's structure or ground state is in some doubt; see the notes after the results.", "structure": {"cell": {"a": 7.355}, "sites": [["Ca", "4a", 0, 0, 0], ["Ce", "4b", 0.5, 0.5, 0.5], ["Re", "4c", 0.25, 0.25, 0.25], ["H", "24g", 0.0088, 0.25, 0.25]], "relaxed_in": "r²SCAN", "starting_structure": "a calculated one, made by putting other elements into a structure from the Materials Project or the Crystallography Open Database and relaxing it with the learned potential PET-OMat"}, "values": {"mean_charges_e": {"Ca": 1.48, "Ce": 1.74, "Re": 0.07, "H": -0.55}, "mean_basin_volumes_Å3": {"Ca": 13.1, "Ce": 19.9, "Re": 18.3, "H": 8.0}}, "ground_state": {"method": "r²SCAN", "program": "our DFT code", "energy_above_hull_meV_per_atom": 0, "magnetic_order": "ferromagnetic", "kind_of_order_is_decided_in_this_method": false}, "notes_on_the_results": {"notes": ["The remaining notes are on the crystal's structure and ground state.", "The magnetic order is undecided, since the lowest states are too close to rank with confidence.", "Beside the open 4f shell of trivalent Ce, the gap in r²SCAN usually opens at the 4f levels, and one of this size was typically a third of HSE06's in our tests."]}, "run_times": {"this_property": ["Our DFT code, r²SCAN single point with Bader charges (9 atoms, 8×8×8 k-mesh, spin-polarised): 50 s on 4 vCPUs (Intel Xeon)."]}}